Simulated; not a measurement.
{"formula": "TlBiCoCl6", "space_group": "P312", "property": "relaxed structure and formation energy", "method": {"name": "r²SCAN+U+rVV10 (U = 2.3 eV on Co)", "program": "dft", "known_error": "On oxides and halides with a U in our tests, it missed measured formation enthalpies by 0.03 eV per atom and volumes by 2% on average. Its competing phases and elements may have used any of our builds. Put on one zero, their energies agreed within 0.13 meV per atom in nine of ten, but about one magnetic run in fifty ended in another state."}, "notes": ["A learned potential took the relaxation's first steps, and DFT finished it. No distortion of lower symmetry was looked for, except any that an order of spins or orbitals brings, so the crystal may be unstable against one.", "The values with spin–orbit coupling rest on a further run, with no atom moved and the spins started along c. All the others leave it out. In our tests on four compounds of Pb, formation energies lay 0.12 eV per atom below measured enthalpies on average without the coupling, and 0.03 below with it.", "The hull is built from a list of measured and predicted phases of these elements, in the same method. Most of those were relaxed by a learned potential and then loosely by DFT, which in a few left the potential's cell as it was.", "The energies of the metals with a U, and of O₂, F₂ and Cl₂, each have a shift that is fitted to measured formation enthalpies.", "Our list of phases has no other structure of this formula, so none was compared.", "In our tests on five chlorides and bromides, the gap in r²SCAN with a U was up to 1.5 eV too narrow.", "With spin–orbit coupling a gap in r²SCAN+U+rVV10 is usually too narrow, so it needn't be nearer the real one than the gap without.", "r²SCAN+U+rVV10 can choose the wrong magnetic order, or give one to a crystal that really has none."], "caution": "Some of these results are doubtful; see the notes after them.", "values": {"formation_energy_eV_per_atom": -1.096, "energy_above_hull_meV_per_atom": 48, "band_gap_eV": 2.73, "gap_is_direct": false, "least_direct_gap_eV": 2.97, "density_g_per_cm3": 4.27, "volume_Å3_per_atom": 29.63, "magnetic_order": "ferromagnetic", "kind_of_order_is_decided_in_this_method": false, "net_moment_μB_per_formula_unit": 3.0, "formation_energy_with_spin_orbit_eV_per_atom": -1.027, "band_gap_with_spin_orbit_eV": 2.53, "dimensions_of_bonding": 3, "is_polar": false, "nearest_neighbours_Å": {"Co–Cl": 2.47, "Bi–Cl": 2.72, "Tl–Cl": 3.14}, "neighbours": {"Tl": "6 Cl at 3.14 Å [TlCl₆ octahedron, angles 86 to 98°]", "Bi": "6 Cl at 2.72 Å [BiCl₆ octahedron, angles 78 to 95°]", "Co": "6 Cl at 2.47 Å [CoCl₆ octahedron, angles 88 to 95°]", "Cl": "1 Co at 2.47 Å, 1 Bi at 2.72 Å (Co–Cl–Bi 97°) and 1 Tl at 3.14 Å"}, "shortest_distances_of_other_pairs_Å": {"Bi–Co": 3.89}, "lowest_mixture_of_other_formulas": [{"formula": "Tl2BiCl5", "space_group": "Pnma", "share_of_atoms": 0.444, "formation_energy_eV_per_atom": -1.206, "structure_is_from": "Alexandria"}, {"formula": "CoCl2", "space_group": "R-3m", "share_of_atoms": 0.333, "formation_energy_eV_per_atom": -1.06, "structure_is_from": "the Materials Project"}, {"formula": "BiCl3", "space_group": "Cmc2_1", "share_of_atoms": 0.222, "formation_energy_eV_per_atom": -1.146, "structure_is_from": "our own calculations"}], "energy_above_that_mixture_meV_per_atom": 48}, "structure": {"cell": {"a": 6.744, "c": 6.77}, "sites": [["Tl", "1a", 0, 0, 0], ["Bi", "1d", "1/3", "2/3", 0.5], ["Co", "1f", "2/3", "1/3", 0.5], ["Cl", "6l", 0.3811, 0.0285, 0.2858]], "relaxed_in": "r²SCAN+U+rVV10 (U = 2.3 eV on Co)", "before_relaxation": {"source": "a calculated one from the Alexandria database", "space_group": "P312", "cell": {"a": 6.802, "c": 7.044}, "sites": [["Tl", "1a", 0, 0, 0], ["Bi", "1d", "1/3", "2/3", 0.5], ["Co", "1f", "2/3", "1/3", 0.5], ["Cl", "6l", 0.3873, 0.0307, 0.2924]]}}, "notes_on_the_results": {"notes": ["Another state ties with parallel spins, which are shown by convention.", "The lowest orders that were compared lie within 1 meV per magnetic atom of each other, so in this method the crystal would order only below about 10 K, if at all, unless other pairs of spins couple more strongly.", "Through its 6 Cl, Tl shares corners with 6 Bi and 6 Co. Through its 6 Cl, Bi shares edges with 3 Co, and corners with 6 Tl. Through its 6 Cl, Co shares edges with 3 Bi, and corners with 6 Tl.", "The formation energy is relative to hcp Tl, rhombohedral Bi, Co's fitted energy and Cl₂'s fitted energy.", "The magnetic order is undecided, since the lowest states are too close to rank with confidence.", "The gap depends on the order: in r²SCAN+U+rVV10 and on the same k-points, another state, with opposed spins and no net moment, has a gap that is 0.09 eV wider.", "Occupations of the d shells' natural orbitals, out of 1 for each spin, with U = 2.3 eV on Co: Co, majority 1.00 × 5 and minority 0.99 × 2, 0.13 × 2, 0.04.", "The electrons with a U may settle in several states, and this is the lowest that a search found in this cell.", "The band gap runs from the top of the valence bands at a point near k = (0.33, 0.33, 0.2) in the majority spin to the bottom of the conduction bands at a point near k = (0.33, 0.33, 0.08) in the other. At their nearest, the two edges' k-points lie 0.11 Å⁻¹ apart. The least direct gap within one spin lies at a point near k = (0.33, 0, 0). Here k is in the reciprocal axes of the conventional cell."]}, "run_times": {"relaxation_and_ground_state": ["The learned potential PET-OMat, first guess at the structure, which DFT may not use (9 atoms): 11 s on 4 vCPUs (AMD EPYC).", "r²SCAN+U+rVV10 single point, 10 runs: from 9 s (9 atoms, 3×3×3 k-mesh, light settings) to 38 s (9 atoms, 4×4×4 k-mesh, spin-polarised) on 4 vCPUs (Intel Xeon), summing to 3.4 min.", "r²SCAN+U+rVV10 search for the lowest filling of the orbitals, 2 runs (9 atoms, 12 k-points, spin-polarised, light settings): 27 to 41 s each on 4 vCPUs (Intel Xeon).", "r²SCAN+U+rVV10 relaxation, 4 runs (spin-polarised): from 12 s (9 atoms, 150 k-points, 2 steps) to 46 s (18 atoms, 96 k-points, 2 steps) on 16 vCPUs (Intel Xeon), summing to 1.8 min.", "r²SCAN+U+rVV10 single point with band energies, 2 runs (9 atoms, 192 k-points, spin-polarised): 9 s (bands at 26 k-points) and 23 s (bands at 37 k-points) on 16 vCPUs.", "r²SCAN+U+rVV10 single point with band energies (9 atoms, 3×3×3 k-mesh, bands at 15 k-points, spin-polarised): 23 s on 4 vCPUs (Intel Xeon).", "r²SCAN+U+rVV10+SOC single point with band energies, 2 runs (9 atoms, 3×3×3 k-mesh): 10 s (with a search for the band edges over many further k-points) and 16 s (bands at 15 k-points) on 16 vCPUs.", "Together these used 65 vCPU-minutes."]}}